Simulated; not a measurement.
{"formula": "C6H8CuN6O8", "space_group": "P2_1/c", "property": "band gap", "method": {"name": "HSE06, without phonons or spin–orbit coupling", "program": "dft", "known_error": "In our tests on nine magnetic oxides of copper, HSE06's gap was always wider than the measured one, by 1.4 eV on average."}, "notes": ["The least direct gap is taken within one spin.", "HSE06's band edges were sought on its k-mesh, at points where the ground state's bands lie at or near their edges, and where its own levels pointed to a narrower gap. So a place that symmetry doesn't fix is usually taken from those bands, and is only rough.", "Excitations within a partly filled d shell can absorb light far below this gap.", "Coordinates of k are in the reciprocal axes of the conventional cell.", "The remaining notes are on the crystal's structure and ground state.", "r²SCAN+rVV10 can choose the wrong magnetic order, or give one to a crystal that really has none."], "caution": "The crystal's structure or ground state is in some doubt; see the notes after the results.", "structure": {"cell": {"a": 6.84, "b": 12.2, "c": 6.786, "beta": 115.55}, "sites": [["Cu", "2a", 0, 0, 0], ["C", "4e", 0.1917, 0.1293, 0.7828], ["C", "4e", 0.2141, 0.5762, 0.2439], ["C", "4e", 0.3027, 0.0335, 0.7515], ["O", "4e", 0.0399, 0.1206, 0.8429], ["O", "4e", 0.088, 0.598, 0.3325], ["O", "4e", 0.3923, 0.0358, 0.2635], ["O", "4e", 0.4498, 0.6384, 0.8091], ["N", "4e", 0.2421, 0.2303, 0.7478], ["N", "4e", 0.2546, 0.6568, 0.1362], ["N", "4e", 0.4904, 0.0456, 0.7224], ["H", "4e", 0.1474, 0.2075, 0.2561], ["H", "4e", 0.1871, 0.7311, 0.1338], ["H", "4e", 0.3383, 0.6449, 0.0458], ["H", "4e", 0.3543, 0.2417, 0.6904]], "relaxed_in": "r²SCAN+rVV10", "starting_structure": "a measured one from the Crystallography Open Database"}, "values": {"band_gap_eV": 3.73, "gap_type": "indirect", "valence_top_at": "Γ", "conduction_bottom_at": "zone-boundary point k = (0, 0, 0.5)", "least_direct_gap_eV": 3.83, "least_direct_gap_at": "near k = (0.33, 0, 0)", "sizes_of_the_largest_moments_within_atomic_spheres_μB": {"Cu": 0.77}}, "ground_state": {"method": "r²SCAN+rVV10", "program": "dft", "energy_above_hull_meV_per_atom": 306, "band_gap_eV": 2.03, "magnetic_order": "ferromagnetic", "kind_of_order_is_decided_in_this_method": false}, "notes_on_the_results": {"notes": ["Both edges belong to the minority spin.", "The remaining notes are on the crystal's structure and ground state.", "Its volume ends 5% smaller than in the measured structure from which it began. The calculation leaves out thermal and zero-point expansion.", "The magnetic order is undecided, since the lowest states are too close to rank with confidence."]}, "run_times": {"this_property": ["HSE06 single point with band energies (58 atoms, 18 k-points, bands at 11 k-points, spin-polarised): 2.1 min on 32 vCPUs (Intel Xeon)."]}}